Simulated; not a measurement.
{"material": "amorphous SiO₂/largely crystalline HfO₂ with an oxide layer of 50% Dy and 50% Sn", "family": "dipole layers between amorphous silica and largely crystalline hafnia", "design": {"dopant": "Sn", "codopant": "Dy", "share": 50}, "added_cations_1e14_per_cm2": {"Dy": 3.63, "Sn": 3.63}, "method": "Learned potentials made this structure. NEP89 quenched the two films, and PET-MAD relaxed them, and then, with every mass set to 25 u, melted the middle of the stack at 5000 K, held it at 3200 K for 4.5 ps, cooled it to 1400 K in 9 ps and then to 100 K, and relaxed it. r²SCAN in our DFT code at 500 eV (PAW, Γ point, dipole correction) then relaxed it for up to 12 steps, towards 0.12 eV/Å. Atoms tagged 0 stayed where the potentials put them, and those tagged 2 moved as one body. The undoped stacks' and crystalline oxides' values were calculated beforehand in our DFT code, with the same PAW files. A threshold shift is the vacuum step of a blank, which is the same stack with a layer of HfO₂, less this stack's. The learned potential is poor for open 4f shells, so it melted Y in place of Dy, and only the DFT relaxation tells the two apart. There Dy is trivalent, with its 4f electrons held in the core, so their levels are left out of the gap.", "check_against_measurements": "This method missed its check: for six elements, differences between mean shifts were 0.32 V off, where 0.25 was allowed and predicting no change gives 0.44. That supports a large change's direction, and not its size. The other quantities are unchecked. Measured with Dy alone, in other stacks: about −0.25 V from a 1 nm cap, of which an unknown share reached the interface (Van Elshocht et al., Journal of Vacuum Science and Technology B 27, 209, 2009). No measured shift was compared for Sn.", "limits": "There is no silicon channel, gate metal or fixed charge, and the layer was put at the interface by hand. The potentials have no explicit long-range electrostatics. PET-MAD's energies favour large dipoles more than r²SCAN's do, so it probably exaggerates differences between layers. The slab's free faces can set its gap. The melt's height is fixed by an assumed volume for each oxide, which the added thickness mostly repeats.", "note": "This is one small glass. Its step scatters from glass to glass by 0.6 to 1.2 V, depending on the layer, so only the mean of many is a prediction. A state's shares are as our DFT code divides it among the atoms, and another division would give other shares.", "caution": "Some of these results are doubtful; see the notes after them.", "zero_of_the_shifts": "The blank only adds HfO₂ to HfO₂, which should shift nothing, yet its vacuum step lies 0.26 ± 0.05 V from that of the stack with no layer, for an unknown cause. So the zero of these shifts is unsure by about that much, and those from the blank were mostly more negative than the measured ones. This layer's mean shift is negative from the blank and positive from the stack with no layer, so the calculation doesn't show which way it moves a threshold.", "threshold_shift_of_all_cells_V": {"mean": -0.231, "standard_error": 0.069, "cells": 121, "mean_from_the_stack_with_no_layer": 0.03}, "r2SCAN": {"vacuum_step_hafnia_less_silica_eV": -1.21, "slab_gap_eV": 3.156, "highest_filled_state_shares": {"O": 0.95, "Si": 0.0, "Hf": 0.05, "Sn": 0.0, "Dy": 0.0}, "lowest_empty_state_shares": {"O": 0.59, "Si": 0.03, "Hf": 0.02, "Sn": 0.35, "Dy": 0.02}, "threshold_shift_V": 0.244, "largest_force_left_eV_per_angstrom": 0.099, "dopants": {"Dy": {"effective_coordination_number": 5.64, "oxygen_bond_angstrom": 2.298, "share_of_its_oxygens_on_Si": 0.45, "share_of_its_oxygens_on_Hf": 0.5}, "Sn": {"effective_coordination_number": 4.32, "oxygen_bond_angstrom": 1.976, "share_of_its_oxygens_on_Si": 0.47, "share_of_its_oxygens_on_Hf": 0.35}}, "Si_O_Si_bridges": 41, "oxygens_on_one_Si": 14, "O_O_bonds": 0}, "HSE06_on_that_structure": {"vacuum_step_hafnia_less_silica_eV": -1.308, "slab_gap_eV": 4.298}, "structure_from_the_learned_potentials": {"cell_angstrom": [10.5, 10.5, 29.0], "elements": "O Si Si Si O O O Si O O O O O O O Si O O Si Si O O Si O O Si O O Si O Si O Si O Si O O O Si O O O O O Si Si O O O Si O O O O Si O O Si O O O O O Si O Si O Si Si Si O O O O Hf O O O Hf Hf O Hf O Hf Hf O O Hf O O O O Hf O O O O Hf Hf O O O Hf O O Hf O O O O Hf O Hf Hf O O Hf Hf Hf O O O O O O O O O Hf O O Hf Hf Hf Hf O O O O Hf O O O O O O O Sn Dy Dy O O Dy Sn Dy O O O Sn O Sn O O O O O", "tags": "0001010110010101001110110111000101111000000100001001010101111010110001011212121111122222121211121222222211212221121212112122121111212212112221111111111111111111111111", "positions_angstrom": [[7.743, 0.365, 5.453], [9.655, 6.299, 8.072], [7.18, 1.645, 6.328], [8.517, 6.361, 10.888], [1.966, 5.513, 5.655], [2.777, 3.986, 9.555], [10.245, 7.582, 7.287], [2.329, 9.317, 10.214], [1.531, 0.106, 10.762], [6.762, 8.245, 5.259], [7.498, 1.3, 7.906], [0.718, 9.086, 13.39], [8.402, 5.485, 7.421], [9.536, 1.021, 10.424], [0.429, 5.288, 7.993], [0.69, 9.394, 15.014], [3.124, 0.401, 6.68], [3.268, 7.054, 7.417], [1.497, 7.962, 12.549], [2.538, 3.273, 10.958], [7.053, 6.106, 10.231], [9.973, 4.476, 5.702], [5.58, 6.05, 10.845], [5.219, 9.413, 13.311], [5.882, 6.712, 7.246], [1.845, 5.172, 13.238], [8.42, 7.465, 12.031], [7.318, 10.186, 10.031], [1.796, 0.036, 7.549], [5.55, 1.588, 6.129], [4.544, 6.226, 8.004], [1.525, 8.092, 10.935], [3.195, 3.532, 8.096], [9.412, 6.743, 9.593], [2.938, 5.548, 15.892], [2.159, 9.733, 15.658], [1.539, 4.863, 16.247], [1.057, 1.199, 8.444], [6.973, 10.341, 8.455], [4.412, 6.795, 5.119], [4.245, 4.676, 7.622], [9.366, 8.758, 5.267], [4.045, 2.17, 8.205], [5.389, 4.661, 11.62], [7.913, 9.271, 5.848], [8.308, 4.665, 6.024], [7.144, 5.593, 5.22], [2.264, 9.379, 8.595], [3.717, 2.236, 11.375], [2.872, 6.86, 5.84], [5.365, 10.351, 8.097], [4.582, 6.378, 9.612], [7.734, 9.245, 7.496], [3.845, 9.257, 10.846], [6.051, 6.814, 5.634], [1.072, 2.586, 10.827], [7.751, 3.126, 5.998], [8.065, 0.713, 11.093], [8.873, 7.512, 19.972], [3.058, 8.081, 13.07], [5.386, 7.305, 11.912], [1.903, 3.441, 7.084], [9.049, 4.901, 11.459], [0.908, 4.65, 6.561], [2.523, 4.522, 11.966], [4.379, 8.569, 12.229], [0.64, 10.018, 6.578], [0.274, 8.526, 6.087], [4.538, 0.976, 7.247], [0.611, 1.233, 10.058], [1.712, 7.989, 5.449], [8.146, 0.019, 12.606], [6.052, 7.66, 20.246], [2.124, 5.777, 22.06], [10.497, 2.256, 19.666], [10.097, 2.282, 21.853], [9.188, 2.572, 13.858], [2.125, 9.278, 22.062], [4.971, 2.328, 19.687], [8.041, 3.405, 17.664], [8.166, 1.648, 16.356], [10.069, 5.818, 19.74], [0.572, 0.451, 20.277], [3.591, 9.276, 23.46], [6.255, 0.533, 22.358], [7.37, 2.284, 22.06], [4.842, 5.782, 21.876], [6.255, 7.531, 22.358], [3.792, 3.964, 19.239], [4.886, 0.53, 23.832], [2.806, 1.93, 16.186], [7.701, 4.033, 23.877], [10.076, 9.229, 19.682], [8.704, 2.105, 19.051], [0.651, 4.104, 20.171], [7.368, 9.283, 22.063], [8.523, 4.973, 18.904], [3.59, 2.276, 23.46], [8.847, 2.282, 23.441], [10.14, 7.532, 23.807], [7.699, 0.534, 23.876], [10.096, 5.781, 21.853], [3.589, 5.776, 23.458], [4.842, 9.282, 21.877], [3.546, 7.294, 19.619], [9.846, 6.203, 16.223], [2.442, 7.526, 23.876], [8.45, 9.54, 18.442], [2.443, 4.027, 23.876], [4.886, 7.528, 23.833], [1.011, 0.527, 22.341], [6.006, 9.017, 18.045], [2.084, 7.716, 18.313], [1.01, 4.026, 22.338], [3.473, 9.243, 17.946], [2.442, 0.526, 23.881], [7.394, 7.64, 18.655], [8.847, 5.78, 23.44], [4.762, 5.568, 19.755], [6.149, 2.121, 17.992], [10.141, 4.028, 23.809], [5.883, 6.163, 18.177], [10.138, 0.531, 23.808], [4.886, 4.03, 23.834], [6.091, 4.036, 20.285], [4.843, 2.283, 21.877], [5.869, 0.421, 20.2], [0.391, 6.48, 17.997], [2.344, 0.513, 17.577], [8.033, 6.819, 16.861], [2.125, 2.275, 22.062], [4.754, 9.262, 19.642], [1.01, 7.528, 22.338], [8.846, 9.281, 23.44], [7.016, 0.212, 17.27], [7.369, 5.782, 22.061], [3.007, 5.592, 14.255], [0.801, 1.826, 17.875], [7.7, 7.531, 23.875], [6.255, 4.032, 22.359], [10.096, 9.281, 21.853], [0.045, 8.036, 15.652], [3.507, 0.998, 19.13], [3.033, 7.038, 16.554], [4.318, 4.769, 16.248], [7.607, 9.786, 15.328], [8.794, 5.867, 14.483], [9.31, 4.423, 13.303], [4.962, 2.528, 15.915], [7.222, 8.36, 13.552], [5.266, 0.309, 16.24], [0.947, 6.479, 12.887], [4.265, 8.969, 15.584], [5.502, 2.746, 12.035], [0.74, 2.822, 15.841], [5.689, 2.411, 13.907], [6.795, 4.038, 16.174], [0.894, 7.612, 20.179], [6.143, 5.851, 16.234], [0.751, 4.114, 13.815], [8.535, 0.844, 14.498], [10.41, 0.348, 15.119], [9.597, 4.113, 16.584], [7.141, 2.05, 11.192], [0.948, 9.405, 18.201], [5.773, 7.348, 15.056]]}, "structure_after_r2SCAN": {"cell_angstrom": [10.5, 10.5, 29.0], "elements": "O Si Si Si O O O Si O O O O O O O Si O O Si Si O O Si O O Si O O Si O Si O Si O Si O O O Si O O O O O Si Si O O O Si O O O O Si O O Si O O O O O Si O Si O Si Si Si O O O O Hf O O O Hf Hf O Hf O Hf Hf O O Hf O O O O Hf O O O O Hf Hf O O O Hf O O Hf O O O O Hf O Hf Hf O O Hf Hf Hf O O O O O O O O O Hf O O Hf Hf Hf Hf O O O O Hf O O O O O O O Sn Dy Dy O O Dy Sn Dy O O O Sn O Sn O O O O O", "tags": "0001010110010101001110110111000101111000000100001001010101111010110001011212121111122222121211121222222211212221121212112122121111212212112221111111111111111111111111", "positions_angstrom": [[7.743, 0.365, 5.453], [9.655, 6.299, 8.072], [7.18, 1.645, 6.328], [8.462, 6.342, 10.849], [1.966, 5.513, 5.655], [2.748, 3.992, 9.545], [10.245, 7.582, 7.287], [2.323, 9.326, 10.197], [1.54, 0.118, 10.761], [6.762, 8.245, 5.259], [7.498, 1.3, 7.906], [0.62, 9.065, 13.226], [8.402, 5.485, 7.421], [9.518, 0.963, 10.415], [0.429, 5.288, 7.993], [0.559, 9.276, 14.858], [3.124, 0.401, 6.68], [3.268, 7.054, 7.417], [1.392, 7.929, 12.4], [2.481, 3.249, 10.927], [7.001, 6.125, 10.168], [9.973, 4.476, 5.702], [5.549, 6.042, 10.82], [5.105, 9.338, 13.336], [5.882, 6.712, 7.246], [1.634, 5.18, 13.136], [8.36, 7.427, 12.0], [7.293, 10.152, 10.018], [1.796, 0.036, 7.549], [5.55, 1.588, 6.129], [4.544, 6.226, 8.004], [1.468, 8.088, 10.798], [3.195, 3.532, 8.096], [9.398, 6.73, 9.588], [2.759, 5.445, 15.799], [2.023, 9.576, 15.522], [1.395, 4.707, 16.164], [1.057, 1.199, 8.444], [6.973, 10.341, 8.455], [4.412, 6.795, 5.119], [4.245, 4.676, 7.622], [9.366, 8.758, 5.267], [4.045, 2.17, 8.205], [5.393, 4.642, 11.601], [7.913, 9.271, 5.848], [8.308, 4.665, 6.024], [7.144, 5.593, 5.22], [2.264, 9.379, 8.595], [3.674, 2.209, 11.3], [2.872, 6.86, 5.84], [5.365, 10.351, 8.097], [4.534, 6.374, 9.608], [7.734, 9.245, 7.496], [3.826, 9.244, 10.836], [6.051, 6.814, 5.634], [1.011, 2.578, 10.798], [7.751, 3.126, 5.998], [8.041, 0.671, 11.072], [8.677, 7.4, 19.731], [2.942, 7.987, 12.95], [5.343, 7.274, 11.903], [1.903, 3.441, 7.084], [8.926, 4.838, 11.372], [0.908, 4.65, 6.561], [2.444, 4.436, 11.994], [4.3, 8.518, 12.22], [0.64, 10.018, 6.578], [0.274, 8.526, 6.087], [4.538, 0.976, 7.247], [0.586, 1.208, 10.048], [1.712, 7.989, 5.449], [8.059, -0.05, 12.556], [5.864, 7.557, 20.017], [1.9, 5.688, 21.833], [10.257, 2.161, 19.436], [9.873, 2.193, 21.626], [9.162, 2.44, 13.817], [1.901, 9.189, 21.836], [4.694, 2.281, 19.47], [7.81, 3.325, 17.492], [7.933, 1.553, 16.225], [9.873, 5.71, 19.524], [0.352, 0.37, 20.047], [3.366, 9.187, 23.233], [6.031, 0.444, 22.132], [7.146, 2.196, 21.834], [4.618, 5.694, 21.649], [6.031, 7.442, 22.132], [3.544, 3.935, 19.02], [4.661, 0.441, 23.606], [2.583, 1.833, 15.936], [7.477, 3.944, 23.65], [9.846, 9.144, 19.472], [8.461, 1.947, 18.825], [0.439, 4.0, 19.954], [7.143, 9.194, 21.837], [8.324, 4.841, 18.747], [3.366, 2.187, 23.234], [8.623, 2.192, 23.214], [9.915, 7.443, 23.581], [7.475, 0.445, 23.649], [9.872, 5.692, 21.626], [3.365, 5.688, 23.231], [4.618, 9.193, 21.65], [3.348, 7.22, 19.445], [9.682, 6.072, 16.016], [2.218, 7.437, 23.65], [8.183, 9.452, 18.304], [2.218, 3.938, 23.649], [4.662, 7.439, 23.607], [0.786, 0.438, 22.114], [5.761, 8.854, 17.754], [1.856, 7.652, 18.152], [0.786, 3.937, 22.112], [3.228, 9.212, 17.854], [2.218, 0.437, 23.654], [7.198, 7.533, 18.42], [8.623, 5.691, 23.214], [4.555, 5.491, 19.534], [5.917, 2.134, 17.808], [9.917, 3.939, 23.582], [5.71, 6.032, 17.959], [9.914, 0.442, 23.582], [4.662, 3.941, 23.608], [5.86, 3.962, 20.064], [4.619, 2.194, 21.651], [5.63, 0.316, 19.896], [0.187, 6.386, 17.788], [2.093, 0.463, 17.347], [7.888, 6.695, 16.681], [1.901, 2.186, 21.836], [4.567, 9.103, 19.433], [0.786, 7.439, 22.112], [8.622, 9.192, 23.214], [6.792, 0.18, 17.229], [7.145, 5.693, 21.835], [2.741, 5.649, 14.185], [0.547, 1.75, 17.645], [7.476, 7.442, 23.648], [6.031, 3.943, 22.132], [9.871, 9.192, 21.626], [-0.094, 7.88, 15.405], [3.205, 1.09, 18.858], [2.887, 6.911, 16.507], [4.16, 4.654, 16.031], [7.426, 9.684, 15.273], [8.449, 5.747, 14.34], [9.045, 4.288, 13.208], [4.758, 2.412, 15.726], [7.102, 8.24, 13.539], [5.062, 0.266, 16.17], [0.78, 6.461, 12.656], [4.179, 8.863, 15.594], [5.469, 2.704, 11.927], [0.527, 2.736, 15.622], [5.668, 2.289, 13.776], [6.628, 3.905, 15.932], [0.685, 7.535, 19.966], [5.987, 5.706, 16.017], [0.498, 4.186, 13.734], [8.371, 0.73, 14.437], [10.244, 0.197, 15.036], [9.387, 4.023, 16.406], [7.148, 2.038, 11.137], [0.678, 9.308, 17.974], [5.61, 7.24, 14.932]]}, "notes_on_the_results": {"known_limit": "Where our DFT code holds a lanthanide's 4f shell in the core, it uses pslibrary's PAW files with an added f projector. That projector was set by agreement with VASP, so a repeat in VASP isn't wholly independent. "}, "run_times": ["melt and quench of 2 cells with the learned potential PET-MAD, 64 runs (166 atoms): 2,540 to 7,335 s each on 4 vCPUs (AMD EPYC, Intel Xeon).", "r²SCAN relaxation in our DFT code, 127 runs (166 atoms): 110 to 2,167 s each on 16 vCPUs (AMD EPYC, Intel Xeon).", "HSE06 single point in our DFT code, 3 runs (166 atoms): 571 to 743 s each on 16 vCPUs (AMD EPYC)."]}